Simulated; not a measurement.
{"formula": "MgMnRh2C", "space_group": "P4/mmm", "property": "orbital make-up of the electronic states", "method": {"name": "r²SCAN, with Löwdin's projections of the states", "program": "our DFT code", "known_error": "In our tests on 61 crystals, our DFT code and VASP agreed within 0.05 eV on a centre and 1 point on a share nine times in ten, but another choice of orbitals often changes a share by 10 to 60% of itself, and typically moves a centre by 0.1 eV, or by 0.3 for an early metal's d and 0.7 for a metal's p."}, "notes": ["Our DFT code projects the states on free atoms' orbitals, made orthogonal by Löwdin's method, and our own script averages over energy, so counts and shares are approximate.", "A shell's centre is the mean energy of the middle 80% of its filled states, over all its element's atoms, and its marks are the means around their 10% and 90% points. Its count includes its share of the bonds, so a formally empty shell has one too.", "Energies are from the Fermi level, and states are counted down to −12 eV, or −17 for C 2p. A shell may have gaps between its marks, so its centre is a mean and needn't be a level. Weight in a distant band can pull a mark far out, and the centre too.", "Densities of states are of both spins, and are converged to about 5%, except beside narrow peaks and in dips. Those at the Fermi level are averaged over about 0.1 eV, so beside a steep edge they take in its tail.", "The rest of the states lies in shells that aren't named, such as most elements' outer s, or in no orbital, as between the atoms. Most metals' empty p shells aren't projected on, so their neighbours' counts and shares take in part of that weight.", "The remaining notes are on the crystal's structure and ground state.", "r²SCAN can give a metal moments that are too large, or that the real one lacks, and can choose the wrong order."], "structure": {"cell": {"a": 4.063, "c": 3.951}, "sites": [["Mg", "1a", 0, 0, 0], ["Mn", "1c", 0.5, 0.5, 0], ["Rh", "2e", 0, 0.5, 0.5], ["C", "1d", 0.5, 0.5, 0.5]], "relaxed_in": "r²SCAN", "starting_structure": "a calculated one from the Alexandria database"}, "values": {"filled_shells": {"Mn 3d": {"electrons_per_atom": 5.6, "centre_eV": -2.91, "lower_mark_eV": -5.1, "upper_mark_eV": -1.2}, "Rh 4d": {"electrons_per_atom": 8.2, "centre_eV": -3.04, "lower_mark_eV": -5.8, "upper_mark_eV": -1.3}, "C 2p": {"electrons_per_atom": 3.3, "centre_eV": -5.63, "lower_mark_eV": -7.4, "upper_mark_eV": -2.1}}, "states_at_the_fermi_level_per_eV_per_atom": 0.44, "mean_states_per_eV_per_atom_in_ranges_from_the_fermi_level": {"−1.5 to 0 eV": 0.49, "−0.3 to 0 eV": 0.34, "0 to 0.3 eV": 0.5, "0 to 1.5 eV": 0.45}, "shares_at_the_fermi_level_percent": {"Rh 4d": 50, "Mn 3d": 21, "C 2p": 8, "the rest": 22}, "states_at_the_fermi_level_per_eV_per_atom_of_its_element": {"Mn 3d": 0.45, "Rh 4d": 0.54, "C 2p": 0.17}}, "ground_state": {"method": "r²SCAN", "program": "our DFT code", "energy_above_hull_meV_per_atom": 80, "magnetic_order": "antiferromagnetic"}, "notes_on_the_results": {"notes": ["Within 1.5 eV of the Fermi level the density of states, per eV and atom and averaged over about 0.1 eV, is highest (1.28) at the lower end of that range. Within 1.5 eV of the Fermi level it is lowest (0.18) at −0.60 eV."]}, "run_times": {"this_property": ["Our DFT code, r²SCAN single point with density of states (10 atoms, 324 k-points, 2,448-point k-mesh for the density of states, spin-polarised): 27 s on 16 vCPUs (AMD EPYC)."]}}